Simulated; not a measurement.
{"formula": "Bi7O5F11", "space_group": "C2", "property": "an insulator's quasiparticle gap, with spin–orbit coupling", "method": {"name": "G₀W₀ with spin–orbit coupling, starting from the crystal as relaxed in r²SCAN", "program": "dft", "run_in": "G₀W₀ with spin–orbit coupling", "as_run": ["G₀W₀ from r²SCAN, by the DFT code, on the structure that r²SCAN relaxed in the DFT code, with the screening's full dependence on frequency and without phonons. Each band edge is then moved as spin–orbit coupling moves it in r²SCAN."], "by_quantity": ["band gap, least direct gap: G₀W₀ from r²SCAN, plus r²SCAN's shift by spin–orbit coupling"], "in_general": "One step of many-body perturbation theory corrects the band edges, usually r²SCAN's. With elements beyond Ni, each then moves as spin–orbit coupling moves it in r²SCAN. Excitons and phonons are left out. On 23 heavy-atom crystals it missed measured gaps by 0.2 eV on average and 0.9 at worst, mostly too wide. Beyond those, CsF's was 0.8 too narrow. Copper's filled d levels make gaps about 1 eV too narrow, probably partly because our basis is incomplete. The DFT code calculates the quasiparticle levels, and r²SCAN's with and without the coupling. Our own scripts extrapolate the first in plane waves and k-points, interpolate them onto the crystal's denser bands, and add the coupling's effect.", "caveats": ["No parameter was fitted to measurement, but r²SCAN is G₀W₀'s usual start here because it came nearest to measured gaps in tests, which may have included this crystal."]}, "notes": ["G₀W₀ from r²SCAN, by the DFT code, on the structure that r²SCAN relaxed in the DFT code, with the screening's full dependence on frequency and without phonons. Each band edge is then moved as spin–orbit coupling moves it in r²SCAN."], "values": {"band_gap_by_G₀W₀_plus_r²SCAN's_shift_by_spin–orbit_coupling_in_eV": 5.45, "least_direct_gap_by_G₀W₀_plus_r²SCAN's_shift_by_spin–orbit_coupling_in_eV": 5.49, "excess_of_the_least_direct_gap_over_the_band_gap_by_G₀W₀_plus_r²SCAN's_shift_by_spin–orbit_coupling_in_eV": 0.04}, "structure": {"cell": {"a": 13.547, "b": 5.536, "c": 9.178, "beta": 95.73}, "sites": [["Bi", "2a", 0, 0, 0], ["Bi", "4c", 0.0693, 0.6078, 0.7119], ["Bi", "4c", 0.1251, 0.0232, 0.4206], ["Bi", "4c", 0.193, 0.5953, 0.1392], ["O", "2b", 0, 0.8096, 0.5], ["O", "4c", 0.0573, 0.8233, 0.2257], ["O", "4c", 0.107, 0.7295, 0.9499], ["F", "2b", 0, 0.3037, 0.5], ["F", "4c", 0.0578, 0.3321, 0.2169], ["F", "4c", 0.1418, 0.972, 0.6918], ["F", "4c", 0.179, 0.2434, 0.981], ["F", "4c", 0.1894, 0.6587, 0.4643], ["F", "4c", 0.2439, 0.9671, 0.2419]], "relaxed_in": "r²SCAN", "starting_structure": "a measured one from the Crystallography Open Database"}, "notes_on_the_results": {"notes": ["Band gap in G₀W₀, with spin–orbit coupling: 5.45 eV, indirect, from the zone-boundary point k = (0, 0, 0.5) to a point near k = (0.87, 0, −0.31). The least direct gap is 5.49 eV, at the zone-boundary point k = (1, 0, −0.5). Other k-points, in another valley or along a flat band, lie so near an edge in energy that whether the gap is direct is too close to tell. Taken at face value, the valence band is 0.01 eV lower at the zone-boundary point k = (0.5, 0.5, −0.5) than at the zone-boundary point k = (0, 0, 0.5). Here k is in the reciprocal axes of the conventional cell. Without the coupling the band gap is 6.03 eV. The steps and the error that follow are of that gap.", "In r²SCAN, G₀W₀'s two edge states lie 4.55 eV apart. With bare exact exchange in place of r²SCAN's exchange and correlation they would lie 12.5 eV apart, so screening takes back 6.5 eV. The quasiparticles' weights Z are 0.78 at the top and 0.84 at the bottom.", "Convergence: 24 k-points, with the screening and the empty bands cut off at 100 eV, give an unconverged 5.59 eV. Extrapolating the mesh, from 9 and 24 points, changes that by −0.01 eV. Extrapolating the basis, by runs with harder PAW files and cutoffs of up to 260 eV on a coarser mesh, and by a remainder that is fitted to higher cutoffs in small cells, changes it by +0.44 eV. The numerical error is about ±0.09 eV, mostly from the basis."], "on_the_method": {"caveats": ["The numerical error is about ±0.09 eV, mostly from the basis."], "uncertainty_of_the_calculation": {"band gap": "0.09 eV"}}}, "run_times": {"this_calculation": ["G₀W₀@r²SCAN quasiparticle energies with their ground state, 3 runs (23 atoms): from 27 s (4 k-points, 971 bands, 105 eV screening cutoff) to 78 s (4 k-points, 1,782 bands, 165 eV screening cutoff) on 16 vCPUs (Intel Xeon), summing to 2.3 min.", "G₀W₀@r²SCAN quasiparticle energies with their ground state, 2 runs (23 atoms): 59 s (4 k-points, 3,394 bands, 260 eV screening cutoff) and 87 s (24 k-points, 884 bands, 100 eV screening cutoff) on 60 vCPUs (AMD EPYC).", "G₀W₀@r²SCAN quasiparticle energies with their ground state (23 atoms, 4 k-points, 884 bands, 100 eV screening cutoff): 32 s on 4 vCPUs (AMD EPYC).", "r²SCAN single point with band energies, 2 runs (23 atoms, 30 k-points): 16 s (bands at 8 k-points) and 16 s (bands at 3 k-points) on 4 vCPUs (AMD EPYC).", "r²SCAN+SOC single point with band energies (23 atoms, 30 k-points, with a search for the band edges over many further k-points): 83 s on 16 vCPUs (Intel Xeon).", "Together these used 3.5 vCPU-hours."]}}